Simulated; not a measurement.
{"formula": "Ca3P2", "space_group": "Ia-3", "property": "band gap under pressure", "method": {"name": "r²SCAN+rVV10, from cells of slightly less and more volume with the shape and atoms relaxed, at 0 K", "program": "dft", "known_error": "In our tests of r²SCAN on nine mostly stiff crystals without moments, the gap's dE/d ln V was on average 1.0 eV from the measured one and its dE/dP 7 meV per GPa, though a soft crystal's error per GPa can be many times that."}, "notes": ["The remaining notes are on the crystal's structure and ground state.", "The gap in r²SCAN+rVV10 is typically 20 to 30% too narrow, by our tests."], "caution": "Some of these results are doubtful; see the notes after them.", "values": {"gap_slope_with_pressure_meV_per_GPa": 4.0, "gap_slope_with_log_volume_eV": -0.17, "least_direct_gap_slope_with_log_volume_eV": -0.33, "hydrostatic_bulk_modulus_GPa": 43.5}, "structure": {"cell": {"a": 13.36}, "sites": [["Ca", "48e", 0.0977, 0.1384, 0.632], ["P", "8a", 0, 0, 0], ["P", "24d", 0.2846, 0, 0.25]], "relaxed_in": "r²SCAN+rVV10", "starting_structure": "a guess, made by putting other elements into another crystal's structure, and relaxing or resizing it with learned potentials"}, "ground_state": {"method": "r²SCAN+rVV10", "program": "dft", "energy_above_hull_meV_per_atom": 29, "band_gap_eV": 2.18, "magnetic_order": "none"}, "notes_on_the_results": {"notes": ["With 2% less and more volume (steps of 0.02 in ln V), and the shape and atoms relaxed, the pressure changes by +0.90 and −0.84 GPa, which is a bulk modulus of 43.5 GPa.", "The r²SCAN+rVV10 gap changes by +3 meV when squeezed and by −4 meV when stretched, so dE/d ln V is −0.17 eV and dE/dP is 4.0 meV per GPa.", "The least direct gap changes by +7 meV when squeezed and by −6 meV when stretched, so its dE/d ln V is −0.33 eV and its dE/dP is 7.5 meV per GPa.", "A slope of under 1 eV in the volume is within the method's error, so even its sign is unsure.", "The remaining notes are on the crystal's structure and ground state.", "The crystal lies 29 meV per atom above another structure of this formula, one from OQMD in space group C2/m."]}, "run_times": {"this_property": ["r²SCAN+rVV10 relaxation in a fixed cell, 3 runs (40 atoms, 32 k-points): from 19 s to 35 s (both of those: 3 steps) on 16 vCPUs, summing to 74 s.", "r²SCAN+rVV10 single point with band energies, 3 runs (40 atoms, 2×2×2 k-mesh, bands at 18 k-points): 15 to 28 s each on 16 vCPUs, summing to 61 s.", "Together these used 36 vCPU-minutes."]}}